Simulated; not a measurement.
{"material": "amorphous SiO₂/largely crystalline HfO₂ with an oxide layer of 50% C and 50% Y", "family": "dipole layers between amorphous silica and largely crystalline hafnia", "design": {"dopant": "Y", "codopant": "C", "share": 50}, "added_cations_1e14_per_cm2": {"C": 3.63, "Y": 3.63}, "method": "Learned potentials made this structure. NEP89 quenched the two films, and PET-MAD relaxed them, and then, with every mass set to 25 u, melted the middle of the stack at 5000 K, held it at 3200 K for 4.5 ps, cooled it to 1400 K in 9 ps and then to 100 K, and relaxed it. r²SCAN at 500 eV (PAW, Γ point, dipole correction) then relaxed it for up to 12 steps, towards 0.12 eV/Å. Atoms tagged 0 stayed where the potentials put them, and those tagged 2 moved as one body. The undoped stacks' and crystalline oxides' values were calculated beforehand in the DFT code, with the same PAW files. A threshold shift is the vacuum step of a blank, which is the same stack with a layer of HfO₂, less this stack's. In trials with C alone, no chain of bonds joined the silica to the hafnia in 12 of 16 cells. The shift of such a cell is that of two separate faces with the oxide between them, and not of a bonded gate stack. About half of the carbon was free CO₂.", "check_against_measurements": "This method missed its check: for six elements, differences between mean shifts were 0.32 V off, where 0.25 was allowed and predicting no change gives 0.44. That supports a large change's direction, and not its size. The other quantities are unchecked. No measured shift was compared for C. Measured with Y alone, in other stacks: −0.14 V for 0.1 nm of its oxide, and −0.22 V for 0.7 nm (Zheng et al., IEEE Transactions on Electron Devices, 2022).", "limits": "There is no silicon channel, gate metal or fixed charge, and the layer was put at the interface by hand. The potentials have no explicit long-range electrostatics. PET-MAD's energies favour large dipoles more than r²SCAN's do, so it probably exaggerates differences between layers. The slab's free faces can set its gap. The melt's height is fixed by an assumed volume for each oxide, which the added thickness mostly repeats.", "note": "This is one small glass. Its step scatters from glass to glass by 0.6 to 1.2 V, depending on the layer, so only the mean of many is a prediction. A state's shares are as the DFT code divides it among the atoms, and another division would give other shares.", "zero_of_the_shifts": "The blank only adds HfO₂ to HfO₂, which should shift nothing, yet its vacuum step lies 0.26 ± 0.05 V from that of the stack with no layer, for an unknown cause. So the zero of these shifts is unsure by about that much, and those from the blank were mostly more negative than the measured ones.", "threshold_shift_of_all_cells_V": {"mean": -0.481, "standard_error": 0.088, "cells": 124, "mean_from_the_stack_with_no_layer": -0.215}, "r2SCAN": {"vacuum_step_hafnia_less_silica_eV": 0.211, "slab_gap_eV": 3.663, "highest_filled_state_shares": {"O": 0.95, "Si": 0.0, "Hf": 0.05, "C": 0.0, "Y": 0.0}, "lowest_empty_state_shares": {"O": 0.71, "Si": 0.23, "Hf": 0.01, "C": 0.03, "Y": 0.02}, "threshold_shift_V": -1.301, "largest_force_left_eV_per_angstrom": 1.152, "dopants": {"C": {"effective_coordination_number": 2.43, "oxygen_bond_angstrom": 1.22, "share_of_its_oxygens_on_Si": 0.0, "share_of_its_oxygens_on_Hf": 0.4}, "Y": {"effective_coordination_number": 5.75, "oxygen_bond_angstrom": 2.288, "share_of_its_oxygens_on_Si": 0.0, "share_of_its_oxygens_on_Hf": 0.85}}, "Si_O_Si_bridges": 48, "oxygens_on_one_Si": 0, "O_O_bonds": 0}, "structure_from_the_learned_potentials": {"cell_angstrom": [10.5, 10.5, 30.0], "elements": "O O O Si O O Si Si O O O O O O Si O O Si Si O O O Si O O Si Si Si Si O O O Si Si O O O O O O O O O Si O Si O O O O O O Si Si Si O Si O Si O Si O O Si O Si Si O O O O O O O Hf Hf O O O Hf O O O Hf O Hf Hf O O O O Hf O Hf O O Hf O Hf O Hf O O Hf O Hf O O O O O O Hf O O O O Hf Hf Hf O O O O O Hf O Hf O O O Hf Hf Hf O O Hf O Hf O O O O O C Y O O O O O O O C O O C Y O O O C O Y Y O", "tags": "0101010001001100011110011111000000101000011100110011001110000000111100112121111221111222211111112111122221221222211122112221111212112112212211211111111111111111111111", "positions_angstrom": [[1.491, 1.993, 8.837], [2.263, 4.129, 10.247], [9.067, 2.102, 5.331], [4.632, 9.288, 11.768], [9.126, 8.83, 7.489], [2.68, 5.704, 12.271], [10.117, 4.784, 8.213], [3.852, 3.66, 6.5], [1.049, 8.034, 7.556], [4.732, 8.814, 10.219], [8.272, 7.332, 5.488], [5.706, 0.946, 8.058], [7.36, 2.119, 9.819], [0.377, 10.095, 9.089], [5.2, 6.271, 7.115], [8.322, 10.027, 5.294], [3.523, 3.583, 8.06], [0.725, 0.966, 9.84], [2.127, 4.218, 11.857], [0.536, 4.235, 12.217], [8.818, 8.811, 11.804], [2.605, 4.09, 5.588], [10.39, 8.672, 8.491], [1.679, 0.736, 11.149], [9.255, 6.17, 11.758], [8.454, 2.057, 11.014], [7.586, 9.837, 11.443], [9.718, 4.656, 11.372], [1.323, 4.971, 5.962], [8.034, 4.657, 5.685], [4.728, 7.453, 6.109], [4.507, 6.543, 8.562], [7.152, 0.854, 8.809], [3.943, 8.838, 6.405], [2.599, 7.383, 10.14], [4.949, 4.838, 6.41], [10.032, 4.669, 9.793], [9.481, 3.463, 7.509], [6.614, 1.457, 5.612], [8.233, 0.871, 7.59], [0.058, 4.29, 5.223], [7.38, 10.068, 9.831], [8.844, 4.466, 14.973], [3.844, 7.883, 9.217], [1.112, 4.947, 7.59], [1.286, 8.006, 5.943], [9.873, 1.644, 10.386], [3.753, 1.99, 10.149], [4.82, 10.1, 5.978], [6.773, 6.34, 7.376], [8.587, 3.522, 11.702], [10.042, 7.728, 9.757], [9.26, 3.594, 5.892], [5.319, 1.043, 6.468], [2.758, 2.937, 9.271], [3.575, 8.215, 12.448], [3.1, 1.45, 11.537], [9.29, 6.03, 7.574], [9.034, 8.709, 5.864], [0.013, 8.662, 5.215], [8.076, 6.075, 6.492], [2.578, 8.879, 5.554], [1.52, 6.485, 5.466], [8.101, 0.973, 5.967], [6.226, 9.329, 12.196], [2.426, 7.247, 11.76], [9.883, 7.633, 11.361], [0.872, 7.719, 12.062], [3.565, 8.89, 7.984], [4.25, 2.17, 6.072], [4.08, 0.296, 12.112], [8.013, 0.835, 12.062], [6.9, 5.389, 24.079], [5.686, 9.14, 18.328], [4.188, 5.626, 24.179], [5.792, 3.161, 19.045], [7.1, 6.967, 17.664], [8.897, 9.663, 19.026], [0.798, 4.434, 17.678], [4.304, 1.723, 24.218], [8.212, 0.274, 24.221], [9.859, 1.886, 16.419], [5.462, 5.221, 18.919], [7.704, 8.908, 17.629], [1.779, 6.27, 15.389], [6.969, 7.316, 23.392], [1.406, 3.582, 22.609], [5.266, 7.339, 24.612], [10.486, 3.506, 24.198], [9.476, 5.074, 19.274], [9.633, 2.092, 19.352], [1.632, 1.054, 16.189], [3.195, 7.743, 16.227], [2.721, 3.907, 17.016], [8.28, 1.376, 21.86], [4.817, 7.262, 20.241], [9.562, 9.096, 24.014], [2.143, 6.472, 21.005], [3.893, 5.447, 20.451], [1.626, 0.324, 20.519], [8.223, 0.798, 19.92], [8.028, 8.074, 24.785], [8.315, 6.199, 22.248], [9.178, 5.126, 23.772], [5.695, 1.973, 22.785], [2.68, 1.97, 19.842], [2.718, 2.133, 23.136], [4.898, 5.413, 22.364], [5.725, 2.318, 14.759], [2.334, 5.039, 23.616], [2.982, 0.015, 24.378], [8.487, 9.03, 22.303], [6.39, 3.895, 22.63], [8.005, 7.201, 20.313], [4.212, 0.76, 19.454], [1.075, 10.008, 17.557], [10.261, 6.786, 24.258], [4.177, 8.953, 23.848], [4.749, 9.339, 20.361], [1.27, 9.174, 19.245], [4.635, 3.673, 24.693], [5.496, 0.034, 24.338], [8.023, 3.313, 23.677], [3.388, 0.294, 16.109], [0.68, 7.406, 18.406], [0.903, 5.668, 19.399], [3.446, 9.61, 22.001], [9.389, 1.818, 23.555], [2.907, 5.529, 18.651], [0.21, 0.368, 24.166], [6.465, 10.414, 20.707], [7.524, 5.583, 19.06], [6.832, 0.133, 22.712], [9.57, 3.276, 17.879], [1.844, 3.824, 20.602], [2.881, 7.366, 24.074], [1.691, 0.237, 22.645], [7.08, 10.364, 16.362], [1.298, 6.844, 22.867], [5.802, 8.787, 22.445], [0.396, 1.85, 22.157], [0.056, 5.104, 22.282], [0.84, 8.812, 22.981], [6.86, 1.524, 18.666], [9.286, 5.521, 14.804], [0.757, 8.33, 16.093], [10.078, 7.222, 21.128], [6.955, 4.11, 20.728], [0.591, 10.267, 14.966], [9.154, 8.789, 16.231], [2.137, 2.893, 15.51], [3.799, 5.603, 16.107], [3.125, 8.759, 19.087], [8.868, 6.957, 21.201], [4.499, 2.936, 17.548], [2.821, 2.825, 12.431], [5.699, 3.121, 13.918], [8.98, 0.288, 15.313], [9.712, 6.584, 14.632], [4.297, 3.336, 20.42], [7.608, 3.926, 17.907], [2.916, 6.536, 15.86], [1.999, 2.152, 18.046], [4.665, 7.178, 17.964], [5.114, 0.577, 17.269], [5.696, 3.912, 13.072]]}, "structure_after_r2SCAN": {"cell_angstrom": [10.5, 10.5, 30.0], "elements": "O O O Si O O Si Si O O O O O O Si O O Si Si O O O Si O O Si Si Si Si O O O Si Si O O O O O O O O O Si O Si O O O O O O Si Si Si O Si O Si O Si O O Si O Si Si O O O O O O O Hf Hf O O O Hf O O O Hf O Hf Hf O O O O Hf O Hf O O Hf O Hf O Hf O O Hf O Hf O O O O O O Hf O O O O Hf Hf Hf O O O O O Hf O Hf O O O Hf Hf Hf O O Hf O Hf O O O O O C Y O O O O O O O C O O C Y O O O C O Y Y O", "tags": "0101010001001100011110011111000000101000011100110011001110000000111100112121111221111222211111112111122221221222211122112221111212112112212211211111111111111111111111", "positions_angstrom": [[1.491, 1.993, 8.837], [2.261, 4.116, 10.29], [9.067, 2.102, 5.331], [4.646, 9.282, 11.759], [9.126, 8.83, 7.489], [2.652, 5.723, 12.249], [10.117, 4.784, 8.213], [3.852, 3.66, 6.5], [1.049, 8.034, 7.556], [4.759, 8.802, 10.207], [8.272, 7.332, 5.488], [5.706, 0.946, 8.058], [7.37, 2.143, 9.786], [0.371, 10.089, 9.096], [5.2, 6.271, 7.115], [8.322, 10.027, 5.294], [3.523, 3.583, 8.06], [0.741, 0.959, 9.845], [2.117, 4.21, 11.928], [0.509, 4.194, 12.19], [8.83, 8.834, 11.729], [2.605, 4.09, 5.588], [10.39, 8.672, 8.491], [1.709, 0.712, 11.126], [9.265, 6.183, 11.744], [8.465, 2.071, 10.976], [7.59, 9.849, 11.453], [9.715, 4.662, 11.373], [1.323, 4.971, 5.962], [8.034, 4.657, 5.685], [4.728, 7.453, 6.109], [4.507, 6.543, 8.562], [7.152, 0.854, 8.809], [3.943, 8.838, 6.405], [2.604, 7.394, 10.13], [4.949, 4.838, 6.41], [9.999, 4.661, 9.786], [9.481, 3.463, 7.509], [6.614, 1.457, 5.612], [8.233, 0.871, 7.59], [0.058, 4.29, 5.223], [7.374, 10.093, 9.841], [8.638, 5.491, 14.623], [3.849, 7.884, 9.222], [1.112, 4.947, 7.59], [1.286, 8.006, 5.943], [9.883, 1.646, 10.378], [3.76, 1.99, 10.142], [4.82, 10.1, 5.978], [6.773, 6.34, 7.376], [8.57, 3.522, 11.706], [10.019, 7.695, 9.713], [9.26, 3.594, 5.892], [5.319, 1.043, 6.468], [2.755, 2.95, 9.292], [3.575, 8.226, 12.421], [3.119, 1.441, 11.54], [9.29, 6.03, 7.574], [9.034, 8.709, 5.864], [0.013, 8.662, 5.215], [8.076, 6.075, 6.492], [2.578, 8.879, 5.554], [1.52, 6.485, 5.466], [8.101, 0.973, 5.967], [6.239, 9.322, 12.188], [2.416, 7.258, 11.756], [9.882, 7.647, 11.32], [0.867, 7.778, 11.976], [3.565, 8.89, 7.984], [4.25, 2.17, 6.072], [4.116, 0.289, 12.077], [8.006, 0.874, 12.048], [6.625, 6.55, 23.284], [5.422, 10.271, 17.574], [3.913, 6.787, 23.384], [5.517, 4.316, 18.181], [6.845, 8.098, 16.892], [8.628, 10.844, 18.229], [0.529, 5.579, 16.887], [4.029, 2.885, 23.424], [7.937, 1.436, 23.426], [9.632, 3.034, 15.669], [5.182, 6.372, 18.116], [7.428, 10.04, 16.867], [1.543, 7.449, 14.654], [6.694, 8.478, 22.598], [1.131, 4.743, 21.815], [4.991, 8.5, 23.817], [10.21, 4.668, 23.404], [9.206, 6.238, 18.463], [9.36, 3.256, 18.572], [1.362, 2.226, 15.392], [2.96, 8.942, 15.46], [2.464, 5.09, 16.22], [8.005, 2.543, 21.064], [4.54, 8.4, 19.46], [9.287, 10.258, 23.22], [1.87, 7.63, 20.204], [3.623, 6.581, 19.66], [1.344, 1.476, 19.714], [7.94, 1.961, 19.131], [7.753, 9.236, 23.991], [8.04, 7.36, 21.453], [8.903, 6.287, 22.978], [5.42, 3.134, 21.991], [2.408, 3.123, 19.062], [2.443, 3.294, 22.342], [4.623, 6.574, 21.57], [6.552, 3.316, 14.01], [2.059, 6.2, 22.821], [2.708, 1.176, 23.584], [8.212, 10.191, 21.509], [6.115, 5.056, 21.836], [7.73, 8.37, 19.524], [3.918, 1.896, 18.646], [0.853, 11.19, 16.79], [9.986, 7.947, 23.464], [3.902, 10.114, 23.054], [4.495, 10.479, 19.594], [1.032, 10.327, 18.475], [4.36, 4.835, 23.899], [5.221, 1.195, 23.544], [7.748, 4.474, 22.882], [3.121, 1.479, 15.252], [0.425, 8.572, 17.603], [0.636, 6.826, 18.605], [3.17, 10.776, 21.202], [9.114, 2.979, 22.761], [2.635, 6.679, 17.849], [-0.065, 1.53, 23.371], [6.188, 11.586, 19.911], [7.25, 6.723, 18.313], [6.557, 1.294, 21.918], [9.293, 4.439, 17.109], [1.592, 5.0, 19.799], [2.606, 8.528, 23.28], [1.416, 1.398, 21.85], [6.765, 11.46, 15.588], [1.022, 8.005, 22.072], [5.527, 9.949, 21.651], [0.129, 3.013, 21.356], [-0.224, 6.257, 21.476], [0.564, 9.974, 22.187], [6.586, 2.668, 17.854], [9.026, 6.571, 14.454], [0.485, 9.512, 15.367], [9.803, 8.388, 20.34], [6.674, 5.291, 19.938], [0.315, 11.429, 14.196], [8.883, 9.964, 15.473], [1.88, 4.103, 14.678], [3.578, 6.806, 15.344], [2.872, 9.903, 18.299], [8.592, 8.126, 20.42], [4.266, 4.082, 16.661], [2.841, 2.806, 12.423], [6.282, 4.257, 13.368], [8.663, 1.459, 14.577], [9.398, 7.652, 14.28], [4.032, 4.47, 19.58], [7.324, 5.08, 17.135], [2.69, 7.732, 15.112], [1.789, 3.341, 17.244], [4.412, 8.318, 17.195], [4.81, 1.675, 16.512], [6.035, 5.162, 12.706]]}, "run_times": ["melt and quench of 2 cells with the learned potential PET-MAD, 64 runs (166 atoms): 2,106 to 6,745 s each on 4 vCPUs (AMD EPYC, Intel Xeon).", "r²SCAN relaxation, 125 runs (166 atoms): 161 to 999 s each on 16 vCPUs (AMD EPYC, Intel Xeon).", "HSE06 single point, 4 runs (166 atoms): 435 to 1,223 s each on 16 vCPUs (AMD EPYC, Intel Xeon)."]}